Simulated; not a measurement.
{"formula": "MoCl3", "space_group": "P-31c", "property": "magnetic ground state among collinear orders", "method": {"name": "r²SCAN+U+rVV10 (U = 2.7 eV on Mo)", "program": "dft", "known_error": "On oxides and halides with a U in our tests, it told rightly whether a magnet has a net moment or is an antiferromagnet in 158 of 184, missed measured ordered moments by 0.3 μB on average, and gave an order to 10 of 11 that really have none. Its competing phases and elements may have used any of our builds. Put on one zero, their energies agreed within 0.13 meV per atom in nine of ten, but about one magnetic run in fifty ended in another state."}, "notes": ["The moments are spins alone, and a site's is that within a sphere whose radius is about 0.4 of its atom's shortest bond. That holds only a third to three quarters of a 4d or 5d ion's spin.", "A label such as Mo1 counts that element's sites, in the structure's order."], "caution": "Some of these results are doubtful; see the notes after them.", "values": {"magnetic_order": "antiferromagnetic", "kind_of_order_is_decided_in_this_method": true, "net_moment_μB_per_formula_unit": 0.0, "site_moments_μB": {"Mo1": [2.13, -2.13], "Mo2": [2.13, -2.13]}, "list_of_orders": [{"order": "the ground state's order (spins opposed in all of the Mo1–Mo2 pairs at 3.63 Å and all of the Mo1–Mo1 pairs at 5.78 Å)", "energy_meV_per_magnetic_atom": -4.2}, {"order": "spins opposed in all of the Mo1–Mo2 pairs at 3.63 Å and half of the Mo1–Mo1 pairs at 5.78 Å", "energy_meV_per_magnetic_atom": -4.0}, {"order": "spins opposed in all of the Mo1–Mo2 pairs at 3.63 Å and none of the Mo1–Mo1 pairs at 5.78 Å", "energy_meV_per_magnetic_atom": -3.9}, {"order": "parallel spins", "energy_meV_per_magnetic_atom": 0}]}, "structure": {"cell": {"a": 6.193, "c": 11.684}, "sites": [["Mo", "2a", 0, 0, 0.25], ["Mo", "2c", "1/3", "2/3", 0.25], ["Cl", "12i", 0.0106, 0.3335, 0.1293]], "relaxed_in": "r²SCAN+U+rVV10 (U = 2.7 eV on Mo)", "starting_structure": "a measured one from the Crystallography Open Database"}, "ground_state": {"method": "r²SCAN+U+rVV10", "program": "dft", "energy_above_hull_meV_per_atom": 0}, "notes_on_the_results": {"notes": ["By their coarse meshes of k-points, the list's energies can be several meV off.", "Its volume ends 9% larger than in the measured structure from which it began, which is beyond the usual error.", "The crystal's relaxation began in space group C2/c with 16 atoms in the primitive cell, and ended within 0.03 Å of the higher symmetry of space group P-31c.", "Spins are opposed in all of the Mo1–Mo2 pairs at 3.58 Å.", "This is the lowest state found from 20 collinear starts. The list's distances and energies, per Mo, are from rougher runs with fewer k-points, on the structure relaxed from parallel spins. With the two compared states relaxed and with the full k-points, this state lies 13.5 meV per Mo below parallel spins. The list leaves out further states, from −2.2 up.", "A U works against bonds between atoms of Mo or W, and favours moments in their place. In our tests the U stretched the Mo–Mo pairs of four halides 0.6 to 0.7 Å beyond their measured lengths, which r²SCAN alone missed by 0.2 to 0.3. It stretched two other crystals' by 0.2, and left several as they were. In this crystal, atoms of Mo or W have moments, and their polyhedra share edges or faces. Not all such neighbours really bond. But if these do, their moments, their couplings and the gap may be false, and a form with shorter bonds may be more stable.", "The gap in r²SCAN+U+rVV10 may be too narrow, but a U on Mo or W can also open a gap in a crystal that is really a metal."]}}